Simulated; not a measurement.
{"formula": "HoH3", "space_group": "P-3c1", "property": "dielectric response", "method": {"name": "r²SCAN perturbation theory, at 0 K", "program": "our DFT code", "known_error": "In our tests against measurements, in r²SCAN, electronic permittivities were typically 5% off (81 crystals), but no tested crystal had 4f in the core without being an oxide."}, "notes": ["HSE06, or a U, can also open a gap in a crystal that is really a metal, and an insulator's response then doesn't apply to it.", "The remaining notes are on the crystal's structure and ground state.", "Ho is calculated as trivalent, with its 4f electrons held in the core, so their moment and levels are left out. Its PAW file is pslibrary's, regenerated with an added f projector that was set by agreement with VASP."], "caution": "Some of these results are doubtful; see the notes after them.", "structure": {"cell": {"a": 6.264, "c": 6.54}, "sites": [["Ho", "6f", 0.3373, 0, 0.25], ["H", "2a", 0, 0, 0.25], ["H", "4d", "1/3", "2/3", 0.1877], ["H", "12g", 0.0317, 0.3526, 0.9092]], "relaxed_in": "r²SCAN", "starting_structure": "a measured one, of the deuterated compound, from the Crystallography Open Database"}, "values": {"static_permittivity": null, "electronic_permittivity": null, "ionic_permittivity": null, "refractive_index": null, "principal_refractive_indices": null, "birefringence": null, "reflectance_below_the_gap": null, "electronic_polarisability_Å3_per_formula_unit": null, "static_permittivity_tensor": null, "electronic_permittivity_tensor": null, "born_charges_e": null, "infrared_active_frequencies_cm-1": null, "permittivity_that_each_adds": null, "other_optical_frequencies_cm-1": null, "highest_polar_longitudinal_frequency_cm-1": null}, "ground_state": {"method": "r²SCAN", "program": "our DFT code", "energy_above_hull_meV_per_atom": 0, "magnetic_order_without_4f_moments": "none"}, "notes_on_the_results": {"notes": ["No permittivity is given. In r²SCAN the crystal has no gap, so it screens a steady field completely.", "The crystal has no gap in r²SCAN, and a separate run found one of 0.18 eV in HSE06.", "The remaining notes are on the crystal's structure and ground state.", "The ground state's bands, in r²SCAN, touch or overlap only slightly, and that functional can close a real gap."]}}